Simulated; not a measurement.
{"formula": "BaAl2SnS6", "space_group": "C2/c", "property": "band gap under pressure", "method": {"name": "r²SCAN+rVV10, from cells of slightly less and more volume with the shape and atoms relaxed, at 0 K", "program": "dft", "known_error": "In our tests of r²SCAN on nine mostly stiff crystals without moments, the gap's dE/d ln V was on average 1.0 eV from the measured one and its dE/dP 7 meV per GPa, though a soft crystal's error per GPa can be many times that."}, "notes": ["The slopes leave out spin–orbit coupling, which can change them."], "caution": "Some of these results are doubtful; see the notes after them.", "values": {"gap_slope_with_pressure_meV_per_GPa": null, "gap_slope_with_log_volume_eV": null, "least_direct_gap_slope_with_log_volume_eV": -0.88, "hydrostatic_bulk_modulus_GPa": 55.2}, "structure": {"cell": {"a": 12.638, "b": 11.273, "c": 6.945, "beta": 107.38}, "sites": [["Ba", "4e", 0, 0.1765, 0.25], ["Al", "8f", 0.2087, 0.0912, 0.7791], ["Sn", "4e", 0, 0.6034, 0.25], ["S", "8f", 0.1034, 0.4162, 0.1323], ["S", "8f", 0.1487, 0.2753, 0.6708], ["S", "8f", 0.1375, 0.0329, 0.0179]], "relaxed_in": "r²SCAN+rVV10", "starting_structure": "a calculated one from the Alexandria database"}, "ground_state": {"method": "r²SCAN+rVV10", "program": "dft", "energy_above_hull_meV_per_atom": 83, "band_gap_eV": 1.03, "band_gap_with_spin_orbit_eV": 1.0, "magnetic_order": "none"}, "notes_on_the_results": {"notes": ["With 2% less and more volume (steps of 0.02 in ln V), and the shape and atoms relaxed, the pressure changes by +1.15 and −1.06 GPa, which is a bulk modulus of 55.2 GPa. Each 1% of volume changes a by 0.36%, b by 0.35% and c by 0.31%, and the angles too.", "The r²SCAN+rVV10 gap changes by +15 meV when squeezed and by −24 meV when stretched. Those make no single slope, as the top of the valence bands moves to another k-point when stretched. The squeezed side alone gives a dE/d ln V of −0.75 eV and the stretched side −1.18, and neither counts as a result.", "The least direct gap changes by +15 meV when squeezed and by −20 meV when stretched, so its dE/d ln V is −0.88 eV and its dE/dP is 16.0 meV per GPa.", "A slope of under 1 eV in the volume is within the method's error, so even its sign is unsure.", "The remaining notes are on the crystal's structure and ground state.", "The crystal's relaxation moved far from the starting structure.", "At its size, the gap in r²SCAN+rVV10 is typically 20 to 40% too narrow, by our tests, and can be under half the real one."]}, "run_times": {"this_property": ["r²SCAN+rVV10 relaxation in a fixed cell, 7 runs (20 atoms, 90 k-points): from 14 s (3 steps) to 42 s (5 steps) on 16 vCPUs, summing to 3.2 min.", "r²SCAN+rVV10 single point with band energies, 3 runs (20 atoms, 24 k-points, bands at 50 k-points): 8 to 24 s each on 16 vCPUs, summing to 43 s.", "Together these used 63 vCPU-minutes."]}}